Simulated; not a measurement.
{"formula": "Cd2ZnO3", "space_group": "Imm2", "property": "Seebeck coefficient against doping and temperature", "of": {"carriers": "electrons"}, "method": {"name": "Boltzmann equation at a constant relaxation time, on r²SCAN's bands with spin–orbit coupling", "program": "The DFT code and BoltzTraP2 26.3.1", "known_error": "In our tests on 18 doped crystals with gaps under 1 eV in r²SCAN, it missed 76 measured coefficients by 24 μV/K in the median, and nine in ten by under 100."}, "notes": ["BoltzTraP2 interpolated the bands from 242 k-points that symmetry leaves distinct, and misses further points near the edges by about 1 meV.", "The undoped values hang on the gap, and the coefficient above all on the assumption that electrons and holes have the same relaxation time.", "Each mass is that of one parabolic band with as many electrons and the same conductivity or Seebeck coefficient. Those are of the electrons alone, and count the undoped crystal's own among them.", "The values without an axis are for grains of all orientations side by side.", "While one sign of carrier conducts, the coefficient depends on how the relaxation time changes with energy, and not on its length. The second set of values has scattering in proportion to the density of states, which in doped crystals missed measurements by more, nearly always falling short, and sometimes had the wrong sign.", "Doping only moves the Fermi level in the static crystal's bands, which is crude at 10²¹ per cm³. Phonon drag and polarons are left out, and whether the crystal can be so doped or so heated isn't calculated.", "The remaining notes are on the crystal's structure and ground state.", "The gap of an oxide of Zn, Cd, In or tetravalent Sn in r²SCAN is often half the real one."], "caution": "Some of these results are doubtful; see the notes after them.", "values": {"net_doping_per_cm3": [1e+18, 1e+19, 1e+20, 1e+21], "seebeck_coefficient_microvolt_per_K": {"300 K": [-170, -63, -25, null], "600 K": [-151, -119, -50, null], "900 K": [-109, -121, -75, null]}, "seebeck_coefficient_with_scattering_by_density_of_states_microvolt_per_K": {"300 K": [-103, -15, -3, null], "600 K": [-107, -46, -7, null], "900 K": [-78, -60, -13, null]}, "seebeck_coefficient_by_axis_microvolt_per_K": {"a": {"300 K": [-170, -63, -25, null], "600 K": [-154, -119, -51, null], "900 K": [-112, -122, -75, null]}, "b": {"300 K": [-169, -62, -25, null], "600 K": [-148, -118, -50, null], "900 K": [-107, -119, -74, null]}, "c": {"300 K": [-171, -64, -25, null], "600 K": [-151, -120, -51, null], "900 K": [-109, -121, -75, null]}}, "conductivity_over_relaxation_time_1e18_per_ohm_m_s": {"300 K": [0.31, 2.1, 11, null], "600 K": [0.73, 1.9, 11, null], "900 K": [2.0, 2.6, 11, null]}, "conductivity_over_relaxation_time_by_axis_1e18_per_ohm_m_s": {"a": {"300 K": [0.3, 2.0, 11, null], "600 K": [0.71, 1.9, 11, null], "900 K": [2.0, 2.5, 10, null]}, "b": {"300 K": [0.33, 2.2, 11, null], "600 K": [0.78, 2.0, 11, null], "900 K": [2.1, 2.7, 11, null]}, "c": {"300 K": [0.29, 2.0, 11, null], "600 K": [0.72, 1.9, 11, null], "900 K": [2.0, 2.6, 11, null]}}, "undoped_seebeck_coefficient_microvolt_per_K": {"300 K": -296, "600 K": -146, "900 K": -107}, "undoped_seebeck_coefficient_with_scattering_by_density_of_states_microvolt_per_K": {"300 K": -274, "600 K": -118, "900 K": -80}, "undoped_seebeck_coefficient_by_axis_microvolt_per_K": {"a": {"300 K": -307, "600 K": -151, "900 K": -109}, "b": {"300 K": -286, "600 K": -142, "900 K": -105}, "c": {"300 K": -296, "600 K": -146, "900 K": -107}}, "undoped_conductivity_over_relaxation_time_1e18_per_ohm_m_s": {"300 K": 0.035, "600 K": 0.65, "900 K": 2.0}, "undoped_conductivity_over_relaxation_time_by_axis_1e18_per_ohm_m_s": {"a": {"300 K": 0.033, "600 K": 0.62, "900 K": 1.9}, "b": {"300 K": 0.038, "600 K": 0.69, "900 K": 2.1}, "c": {"300 K": 0.033, "600 K": 0.63, "900 K": 2.0}}, "undoped_carriers_of_each_sign_per_cm3": {"300 K": 1e+17, "600 K": 2.7e+18, "900 K": 1.1e+19}, "fermi_level_above_the_conduction_band_bottom_eV": {"300 K": [0.04, 0.17, 0.49, null], "600 K": [0.05, 0.15, 0.48, null], "900 K": [0.12, 0.16, 0.47, null]}, "conductivity_mass_in_electron_masses": {"300 K": [0.093, 0.14, 0.25, null], "600 K": [0.13, 0.15, 0.26, null], "900 K": [0.17, 0.18, 0.27, null]}, "seebeck_mass_in_electron_masses": {"300 K": [0.074, 0.1, 0.18, null], "600 K": [0.094, 0.11, 0.18, null], "900 K": [0.12, 0.13, 0.19, null]}, "highest_power_factor_over_relaxation_time_1e10_W_per_m_K2_s": {"300 K": 0.93, "600 K": 2.8, "900 K": 5.9}, "doping_at_that_power_factor_per_cm3": {"300 K": 2e+18, "600 K": 2e+19, "900 K": 1e+20}, "seebeck_coefficient_at_that_power_factor_microvolt_per_K": {"300 K": -126, "600 K": -89, "900 K": -75}, "with_a_coefficient_of_at_least_100_microvolt_per_K": {"highest_power_factor_over_relaxation_time_1e10_W_per_m_K2_s": {"600 K": 2.8, "900 K": 5.7}, "doping_at_that_power_factor_per_cm3": {"600 K": 2e+19, "900 K": 4e+19}, "seebeck_coefficient_at_that_power_factor_microvolt_per_K": {"600 K": -101, "900 K": -101}}, "gap_of_these_bands_eV": 0.21}, "structure": {"cell": {"a": 3.42, "b": 10.414, "c": 4.924}, "sites": [["Cd", "4d", 0, 0.3369, 0], ["Zn", "2a", 0, 0, 0.0044], ["O", "2b", 0, 0.5, 0.7157], ["O", "4d", 0, 0.1548, 0.7773]], "relaxed_in": "r²SCAN", "starting_structure": "a calculated one from the Alexandria database"}, "ground_state": {"method": "r²SCAN", "program": "dft", "energy_above_hull_meV_per_atom": 77, "magnetic_order": "none"}, "notes_on_the_results": {"notes": ["The undoped crystal's own electrons and holes change the coefficient by 10 μV/K or more up to 10¹⁸ per cm³ at 600 K and up to 10¹⁹ at 900 K, and the second set's often at heavier doping and lower temperature too. Those values hang on the gap, and on giving electrons and holes the same relaxation time. r²SCAN usually makes a gap too narrow. HSE06 gives these bands a gap of 1.25 eV.", "The bands have a gap of 0.21 eV, against a gap of 0.23 eV without spin–orbit coupling.", "Within 0.3 eV of their bottom, the conduction bands have minima at Γ (one valley).", "A null Seebeck coefficient at one doping is where the Fermi level would lie over 0.5 eV beyond the gap, which wasn't calculated.", "The highest power factor is sought among the dopings of 10¹⁷ to 10²¹ per cm³ that give the coefficient the carriers' own sign, and leave the Fermi level within 0.5 eV of the gap. At 600 and 900 K its coefficient is under 100 μV/K in size, so the carriers' own conduction of heat would leave a poor thermoelectric."]}, "run_times": {"this_property": ["r²SCAN+SOC single point with band energies, 2 runs (6 atoms, 192 k-points): 13 s (bands at 93 k-points) and 16 s (bands at 135 k-points) on 16 vCPUs (AMD EPYC).", "r²SCAN+SOC single point with band energies, 2 runs (6 atoms, 192 k-points, bands at 21 k-points): 19 to 25 s each on 4 vCPUs (AMD EPYC).", "BoltzTraP2, band interpolation and Boltzmann transport (6 atoms, 14 bands, 242 irreducible k-points): 27 s on 4 vCPUs (Intel Xeon).", "BoltzTraP2, band interpolation and search for valleys (6 atoms, 14 bands, 242 irreducible k-points): 18 s on 4 vCPUs (Intel Xeon).", "Together these used 14 vCPU-minutes."]}}